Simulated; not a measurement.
{"formula": "C10H14MnN4O8", "space_group": "P-1", "property": "band gap", "method": {"name": "HSE06, without phonons or spin–orbit coupling", "program": "dft", "known_error": "In our tests on eight chalcogenides of divalent manganese, HSE06 missed the measured gap by 0.3 eV on average, and was about 1 eV too narrow in the one oxide."}, "notes": ["The least direct gap is taken within one spin.", "Excitations within a partly filled d shell can absorb light far below this gap.", "Coordinates of k are in the reciprocal axes of the conventional cell.", "The remaining notes are on the crystal's structure and ground state.", "r²SCAN+rVV10 can choose the wrong magnetic order, or give one to a crystal that really has none."], "caution": "The crystal's structure or ground state is in some doubt; see the notes after the results.", "values": {"band_gap_eV": 2.58, "gap_type": "between opposite spins", "valence_top_at": "zone-boundary point k = (0.5, 0.5, 0.5)", "conduction_bottom_at": "zone-boundary point k = (0, 0, 0.5)", "least_direct_gap_eV": 2.66, "least_direct_gap_at": "zone-boundary point k = (0, 0.5, 0.5)"}, "structure": {"cell": {"a": 5.195, "b": 7.111, "c": 9.653, "alpha": 81.31, "beta": 91.03, "gamma": 73.63}, "sites": [["Mn", "1a", 0, 0, 0], ["C", "2i", 0.1079, 0.1717, 0.7178], ["C", "2i", 0.1625, 0.6894, 0.2584], ["C", "2i", 0.2906, 0.5173, 0.3516], ["C", "2i", 0.3604, 0.5271, 0.8061], ["C", "2i", 0.4634, 0.5953, 0.6825], ["O", "2i", 0.1812, 0.205, 0.0877], ["O", "2i", 0.2108, 0.2119, 0.6047], ["O", "2i", 0.2123, 0.0287, 0.8145], ["O", "2i", 0.2663, 0.0343, 0.3627], ["N", "2i", 0.2714, 0.7445, 0.1408], ["N", "2i", 0.4909, 0.3608, 0.8915], ["H", "2i", 0.1683, 0.6071, 0.8405], ["H", "2i", 0.1982, 0.4738, 0.446], ["H", "2i", 0.2312, 0.1, 0.4446], ["H", "2i", 0.2505, 0.1517, 0.1856], ["H", "2i", 0.319, 0.249, 0.034], ["H", "2i", 0.3513, 0.7327, 0.6167], ["H", "2i", 0.4534, 0.9499, 0.3769]], "relaxed_in": "r²SCAN+rVV10", "starting_structure": "a measured one from the Crystallography Open Database"}, "ground_state": {"method": "r²SCAN+rVV10", "program": "dft", "energy_above_hull_meV_per_atom": 215, "band_gap_eV": 0.88, "magnetic_order": "ferromagnetic", "kind_of_order_is_decided_in_this_method": false}, "notes_on_the_results": {"notes": ["The valence top is in the majority spin, and the conduction bottom in the other.", "The remaining notes are on the crystal's structure and ground state.", "Its volume ends 5% smaller than in the measured structure from which it began. The calculation leaves out thermal and zero-point expansion.", "The magnetic order is undecided, since the lowest states are too close to rank with confidence.", "The gap depends on the order: in r²SCAN+rVV10 and on the same k-points, another state, with opposed spins and no net moment, has a gap that is 0.07 eV wider."]}, "run_times": {"this_property": ["HSE06 single point with band energies (37 atoms, 24 k-points, bands at 7 k-points, spin-polarised): 45 s on 16 vCPUs (AMD EPYC)."]}}